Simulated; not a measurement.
{"formula": "ZrN", "space_group": "Fm-3m", "property": "the elastic constants, and the bulk, shear and Young's moduli, in HSE06+D3", "method": {"name": "small strains in HSE06, starting from the crystal as relaxed in HSE06+D3", "program": "dft", "run_in": "HSE06+D3", "as_run": ["The DFT code strained the relaxed crystal in HSE06+D3. Its stresses are corrected for a coarse k-mesh by runs of r²SCAN+rVV10. r²SCAN has next to no gap there, so that correction is rough."], "in_general": "The crystal is relaxed in HSE06, with D3 dispersion if its ground state is in HSE06+D3 or has layers, chains or molecules, and strained slightly along each independent direction, in its magnetic order. Each cell's atoms are relaxed on a coarse k-mesh, and r²SCAN's change of stress on a fine one corrects for that, except in magnetic, correlated or nearly gapless insulators. The moduli are Hill's means at 0 K. The DFT code relaxes the crystal and each strained cell's atoms, and gives the stresses. Our own scripts combine them and fit the constants."}, "caution": "Some of these results are doubtful; see the notes after them.", "structure": {"cell": {"a": 4.516}, "sites": [["Zr", "4a", 0, 0, 0], ["N", "4b", 0.5, 0.5, 0.5]], "relaxed_in": "HSE06+D3", "starting_structure": "a measured one from the Crystallography Open Database"}, "values": {"bulk_modulus_in_HSE06+D3_in_GPa": 294, "shear_modulus_in_HSE06+D3_in_GPa": 178, "Young's_modulus_in_HSE06+D3_in_GPa": 444}, "notes_on_the_results": {"notes": ["The DFT code strained the relaxed crystal in HSE06+D3. Its stresses are corrected for a coarse k-mesh by runs of r²SCAN+rVV10. r²SCAN has next to no gap there, so that correction is rough.", "Elastic constants in GPa (atoms relaxed under strains of about 2%): C₁₁ = 645, C₁₂ = 119, C₄₄ = 136.", "A polycrystal, by Hill's mean: bulk modulus 294 GPa, shear modulus 178 GPa, Young's modulus 444 GPa, Poisson's ratio 0.25.", "With 2,744 k-points on the coarse mesh in place of 1,728, the bulk and shear moduli are 294 and 176 GPa, and single strains' stiffnesses move by up to 2%.", "Held at the hybrid's lattice and not its own, and with its atoms relaxed, r²SCAN+rVV10 gives a bulk modulus of 318 GPa and a shear modulus of 176 GPa."], "on_the_method": {"caveats": ["With 2,744 k-points on the coarse mesh in place of 1,728, the bulk and shear moduli are 294 and 176 GPa, and single strains' stiffnesses move by up to 2%."]}}, "run_times": {"this_calculation": ["r²SCAN+rVV10 relaxation in a fixed cell for the elastic constants (2 atoms, 26×26×26 k-mesh, 1 step): 5 s on 4 vCPUs (AMD EPYC).", "r²SCAN+rVV10 relaxation in a fixed cell for the elastic constants, 2 runs (2 atoms, 26×26×26 k-mesh, 1 step): 13 to 14 s each on 16 vCPUs (Intel Xeon).", "HSE06+D3 relaxation in a fixed cell for the elastic constants, 2 runs (2 atoms, 12×12×12 k-mesh, 1 step): 36 to 46 s each on 16 vCPUs.", "r²SCAN+rVV10 single point for the elastic constants, 6 runs (2 atoms): from 2 s (12×12×12 k-mesh) to 15 s (26×26×26 k-mesh) on 4 vCPUs, summing to 40 s.", "HSE06+D3 single point for the elastic constants, 2 runs (2 atoms, 14×14×14 k-mesh): 91 s to 2.9 min each on 16 vCPUs.", "Together these used 1.7 vCPU-hours."]}}